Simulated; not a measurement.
{"what": "Modifying a surface, as before an etch: added Cl, on bare GaAs(110)", "coverage": "24 Cl atoms in the cell, which is 17.7 per nm², or 4 for each (1×1) cell of the unreconstructed face", "series": "The coverage changes, through 2, 4, 6, 8, 12, 16, 18 and 24 in the cell.", "method": "Plane-wave PAW DFT in our DFT code, with a smooth cutoff centred on 570 eV, a Γ-centred 3×3 mesh, a dipole correction, and Gaussian smearing of 0.02 eV, extrapolated to zero. Slabs and gases were relaxed in r²SCAN+rVV10. RPBE, rev-vdW-DF2 and HSE06 are single points on the r²SCAN+rVV10 structures and lattice, and of those only rev-vdW-DF2 has dispersion. The cell keeps the untreated lattice, so a modified layer can be strained. Energies have no zero-point, thermal or spin–orbit terms, and none is a barrier. Each slab's energy had a search for lower electronic states, spin-polarised ones included (a lighter one in HSE06). Each gas is the lowest of a few shapes, in each functional's own lowest spin, which needn't be the measured ground state.", "starting_surface": "Ga₃₀As₃₀, over 135.3 Å². The slab was cut from the bulk crystal, with 5 atomic layers and a bare, relaxed back. The lowest 2 are held.", "search": "Basin hopping with short anneals, on the learned potentials PET-MAD-XS and PET-MAD-S (1.6), which have no spin, tried 17,386 structures, with the added atoms on the surface, in its bonds and beneath it. From the lowest, 400 more were tried on another learned potential. In at least one round the lowest there didn't count, as part of its layer had come off or stood too high. The lowest structures on like materials, at a neighbouring coverage (after a further search) and with other added elements were also tried here, first on a learned potential. The structure shown was missed by this coverage's own search, and found by a further search from a neighbouring coverage's lowest. The surface's own atoms could move, but none was added or lost. A structure didn't count if a molecule had come off, if two like added atoms had bonded, if one lay among the held atoms, or if it stood over 6 Å above the starting top. DFT calculated 24 of them and relaxed 15, with PET-MAD-S choosing the optimiser's steps. The lowest in this cell needn't be the real surface's form, nor one that it can reach.", "known_errors": "This kind's check against measurements passed for structures, and missed for energies and levels. In r²SCAN+rVV10, 25 bond lengths of adatoms on metals, Si and Ge were off by a mean 1.3% (0.03 Å), and the commonest site was right in all 30 layers, though for I on Ni(100) the lowest structure was a rebuilt one, and not the measured overlayer. It overbound H, O, Cl and I on metals by a mean 12% of the bond to the free atom (0.41 eV in 14 cases, against a mark of 8%), and by 28% in the four with a halogen. On those 14, rev-vdW-DF2 erred by 12% and RPBE by 5%. They take the lowest calculated coverage, which can be below the measured one. In r²SCAN+rVV10, eight changes of a work function, ionisation energy or electron affinity were off by a mean 38% (0.51 eV, against a mark of 25%), and 11 of 12 measured signs were right. The largest error was 87% (2.6 eV), for O on diamond, where the search found a rebuilt layer that the real surface needn't have. No binding energy was checked on a semiconductor. Against nine measured enthalpies of reactions among main-group gases, the bare electronic energies were off by a mean 2% (0.16 eV) in r²SCAN+rVV10, 8% in RPBE, 5% in rev-vdW-DF2 and 2% in HSE06. Against four of tungsten's fluorides, which also lack spin–orbit coupling, r²SCAN+rVV10 overbound by a mean 7% (0.9 eV). Removal energies haven't been checked against measurements, and aren't etch rates. They can jump by several eV between coverages, with how well the hole heals. Of about 1,600 whose remaining atoms another calculation also reached, a fifth were over 10% lower with the rest in its lowest known form. RPBE's removal energies can be far below the others'. In one test each on Si, TiN and HfO₂, relaxing the slabs in RPBE at its own volume raised them by 1, 5 and 19% (up to 0.65 eV), which closed under a fifth of that difference. A second search, twice as hard and from another seed, ended over 0.05 eV a cell above or below the first in 3 of 78 plain overlayers, and in 33 of 76 rebuilt layers. Those 33 differed by a median 3% of the mean reaction energy (0.04 eV), and four by over 10%. On the same structures and one k-point, VASP differed from our DFT code by a mean 0.7% in both 173 reaction energies (0.01 eV) and 100 removal energies (0.03 eV). Lower structures can still have been missed. A rebuilt layer's shift of levels depends on the structure that its search ended in, which all the methods share. In 76 such layers a second search moved it by a mean 22% (0.24 eV) in r²SCAN+rVV10, and by up to 2 eV, with a change of sign. It moved 78 plain overlayers' shifts by a mean 4%, and seven of those by 0.05 to 0.5 eV.", "lowest_structure_in_r²SCAN+rVV10": "Back bonds broken in the cell: 21. Added atoms that lie beneath a neighbour: 8. Atoms other than H, N, O, S and halogens that lie over 1.2 Å from the starting places that they best match: 6 As (up to 5.2 Å; 1 lifted by over 1.5 Å, and at most 3.7) and 6 Ga (up to 7.4 Å; 6 lifted by over 1.5 Å, and at most 6.7). With so many moved, another matching of the atoms could give far fewer broken and new bonds. New bonds among the surface's own atoms: 8 As–As and 1 As–Ga.", "reaction_energies_eV (negative is downhill)": [{"reaction": "1/2 Cl₂(g) → Cl(surface)", "mean_from_the_starting_surface": {"r²SCAN+rVV10": -1.51, "RPBE": -1.11, "rev-vdW-DF2": -1.39, "HSE06": -1.28}, "methods_on_its_sign": "they agree", "mean_from_18_to_24_in_the_cell": {"r²SCAN+rVV10": -1.05, "RPBE": -0.64, "rev-vdW-DF2": -0.97, "HSE06": -0.8}}, {"reaction": "Cl(g) → Cl(surface)", "mean_from_the_starting_surface": {"r²SCAN+rVV10": -2.82, "RPBE": -2.4, "rev-vdW-DF2": -2.8, "HSE06": -2.59}, "methods_on_its_sign": "they agree"}, {"reaction": "HCl(g) → Cl(surface) + 1/2 H₂(g)", "mean_from_the_starting_surface": {"r²SCAN+rVV10": -0.55, "RPBE": -0.2, "rev-vdW-DF2": -0.53, "HSE06": -0.3}, "methods_on_its_sign": "they agree"}], "taking_off_an_atom": {"about": "The energy to take one atom of the surface into the gas, alone or with ligands from within 5 Å. PET-MAD-S ranked up to 12 unlike atoms that have enough within that reach, mostly with only their own and the nearest others, and DFT relaxed what the easiest of those left behind. That had no further search, so each value is an upper bound on its reaction's energy in this cell. A lone atom was taken from a modified site. Bonds and moves are net changes, since a like atom can drop into the hole. Only these products were tried.", "from_this_surface": [{"leaves_as": "GaCl₃(g)", "its_unpaired_electrons_in_r²SCAN+rVV10": 0, "energy_eV": {"r²SCAN+rVV10": 0.83, "RPBE": -0.55, "rev-vdW-DF2": 0.71, "HSE06": 0.05}, "methods_on_the_sign": "they disagree, though the two with dispersion agree", "bonds_cut": {"Ga–Cl": 1, "As–Cl": 1}, "its_ligands": "It had 3 of its 3 ligands already.", "atoms_tried": 5, "largest_move_of_the_rest_Å": 1.16}, {"leaves_as": "AsCl₃(g)", "its_unpaired_electrons_in_r²SCAN+rVV10": 0, "energy_eV": {"r²SCAN+rVV10": 0.73, "RPBE": -0.55, "rev-vdW-DF2": 0.71, "HSE06": -0.08}, "methods_on_the_sign": "they disagree, though the two with dispersion agree", "bonds_cut": {"As–Cl": 1, "Ga–Cl": 1}, "net_bonds_gained_by_the_rest": {"Ga–Cl": 1}, "its_ligands": "It had 3 of its 3 ligands already.", "atoms_tried": 1, "largest_move_of_the_rest_Å": 2.35}, {"leaves_as": "GaCl(g)", "its_unpaired_electrons_in_r²SCAN+rVV10": 0, "energy_eV": {"r²SCAN+rVV10": 2.48, "RPBE": 0.63, "rev-vdW-DF2": 1.71, "HSE06": 1.72}, "methods_on_the_sign": "they agree", "bonds_cut": {"Ga–Cl": 3}, "net_bonds_gained_by_the_rest": {"As–Cl": 1, "Ga–Cl": 1, "As–Ga": -1}, "its_ligands": "It had 1 of its 1 ligand already.", "atoms_tried": 5, "largest_move_of_the_rest_Å": 2.78}], "from_the_starting_surface": [{"leaves_as": "Ga(g)", "its_unpaired_electrons_in_r²SCAN+rVV10": 1, "energy_eV": {"r²SCAN+rVV10": 5.01, "RPBE": 3.89, "rev-vdW-DF2": 4.36, "HSE06": 4.7}, "methods_on_the_sign": "they agree", "bonds_cut": {"As–Ga": 3}, "net_bonds_gained_by_the_rest": {"As–As": 1}, "atoms_tried": 2, "largest_move_of_the_rest_Å": 1.27}]}, "the_modified_layer": {"about": "All in r²SCAN+rVV10, as means over each group. For the surface's own atoms, two numbers are the values before and after the modification. Bonds are judged by distance. A back bond joins two of the starting surface's atoms, other than H and terminal groups, and counts as broken once it's 25% longer or another atom has gone into it. ICOHP (more negative for a stronger covalent bond, and not a bond energy) and the bond order ICOBI come from our DFT code's own, still provisional projection, and compare only between bonds of the same elements. Bader's charges are left out where their basins are in doubt. Löwdin's depend on the projection, and show only trends.", "added_atoms": [{"atoms": "13 Cl, bonded to 1 Ga", "height_over_those_Å": 1.11, "Bader_charge_e": -0.58, "Löwdin_charge_e": -0.23, "Cl–Ga": {"length_Å": 2.162, "range_Å": [2.1, 2.24], "ICOHP_eV": -6.58, "ICOBI": 0.87}}, {"atoms": "4 Cl, bonded to 2 Ga, with at least one of those over 0.6 Å above it", "height_over_those_Å": -0.26, "Bader_charge_e": -0.57, "Löwdin_charge_e": -0.13, "Cl–Ga": {"length_Å": 2.338, "range_Å": [2.29, 2.38], "ICOHP_eV": -4.29, "ICOBI": 0.56}}, {"atoms": "2 Cl, bonded to 1 As, with at least one of those over 0.6 Å above it", "height_over_those_Å": -0.75, "Bader_charge_e": -0.48, "Löwdin_charge_e": -0.17, "Cl–As": {"length_Å": 2.217, "range_Å": [2.15, 2.29], "ICOHP_eV": -5.1, "ICOBI": 0.84}}, {"atoms": "1 Cl, bonded to 1 As and 1 Ga, with at least one of those over 0.6 Å above it", "height_over_those_Å": 0.13, "Bader_charge_e": -0.51, "Löwdin_charge_e": -0.14, "Cl–Ga": {"length_Å": 2.256, "ICOHP_eV": -5.45, "ICOBI": 0.71}, "Cl–As": {"length_Å": 2.634, "ICOHP_eV": -1.66, "ICOBI": 0.34}}, {"atoms": "1 Cl, bonded to 2 Ga", "height_over_those_Å": 1.23, "Bader_charge_e": -0.55, "Löwdin_charge_e": -0.06, "Cl–Ga": {"length_Å": 2.321, "range_Å": [2.3, 2.35], "ICOHP_eV": -4.55, "ICOBI": 0.6}}, {"atoms": "1 Cl, bonded to 1 Ga, with at least one of those over 0.6 Å above it", "height_over_those_Å": -0.98, "Bader_charge_e": -0.55, "Löwdin_charge_e": -0.23, "Cl–Ga": {"length_Å": 2.122, "ICOHP_eV": -7.06, "ICOBI": 0.94}}, {"atoms": "1 Cl, bonded to 1 As and 1 Ga", "height_over_those_Å": 0.78, "Bader_charge_e": -0.52, "Löwdin_charge_e": -0.18, "Cl–Ga": {"length_Å": 2.255, "ICOHP_eV": -5.37, "ICOBI": 0.68}, "Cl–As": {"length_Å": 2.631, "ICOHP_eV": -1.73, "ICOBI": 0.35}}, {"atoms": "1 Cl, bonded to 1 As", "height_over_those_Å": 1.59, "Bader_charge_e": -0.4, "Löwdin_charge_e": -0.12, "Cl–As": {"length_Å": 2.144, "ICOHP_eV": -6.2, "ICOBI": 1.02}}], "lowest_and_highest_added_atom_over_the_starting_top_Å": [-0.49, 5.81], "mean_distance_to_the_nearest_like_added_atom_Å": {"Cl": 3.35}, "the_surface's_atoms": [{"atoms": "1 As, bonded to 1 Cl of the added atoms", "rise_Å": 0.2, "Bader_charge_e": [-0.63, 0.5], "change_of_Löwdin_charge_e": 0.54, "back_bonds_an_atom": {"before": 3.0, "kept": 1.0, "broken": 2.0, "new": {"As": 1.0}}, "kept_back_bonds": {"to": "Ga", "length_Å": [2.417, 2.485], "ICOHP_eV": [-5.55, -4.84], "ICOBI": [0.987, 0.853]}}, {"atoms": "1 lifted As, bonded to 4 Cl of the added atoms", "rise_Å": 3.68, "Bader_charge_e": [-0.63, 1.38], "change_of_Löwdin_charge_e": 1.0, "back_bonds_an_atom": {"before": 3.0, "kept": 0.0, "broken": 3.0}}, {"atoms": "4 Ga, bonded to 1 Cl of the added atoms", "rise_Å": -0.05, "Bader_charge_e": [0.73, 0.97], "change_of_Löwdin_charge_e": 0.14, "back_bonds_an_atom": {"before": 4.0, "kept": 3.0, "broken": 1.0}, "kept_back_bonds": {"to": "As", "length_Å": [2.46, 2.457], "ICOHP_eV": [-4.89, -4.88], "ICOBI": [0.786, 0.781]}}, {"atoms": "1 Ga, bonded to 2 Cl of the added atoms", "rise_Å": 0.62, "Bader_charge_e": [0.68, 1.27], "change_of_Löwdin_charge_e": 0.16, "back_bonds_an_atom": {"before": 3.0, "kept": 2.0, "broken": 1.0}, "kept_back_bonds": {"to": "As", "length_Å": [2.415, 2.46], "ICOHP_eV": [-5.4, -4.71], "ICOBI": [0.914, 0.713]}}, {"atoms": "1 lifted Ga, bonded to 2 Cl of the added atoms", "rise_Å": 1.85, "Bader_charge_e": [0.68, 1.07], "change_of_Löwdin_charge_e": 0.08, "back_bonds_an_atom": {"before": 3.0, "kept": 1.0, "broken": 2.0, "new": {"As": 1.0}}, "kept_back_bonds": {"to": "As", "length_Å": [2.417, 2.485], "ICOHP_eV": [-5.55, -4.84], "ICOBI": [0.987, 0.853]}}, {"atoms": "2 lifted Ga, bonded to 3 Cl of the added atoms", "rise_Å": 2.12, "Bader_charge_e": [0.68, 1.32], "change_of_Löwdin_charge_e": 0.25, "back_bonds_an_atom": {"before": 3.0, "kept": 1.0, "broken": 2.0}, "kept_back_bonds": {"to": "As", "length_Å": [2.417, 2.445], "ICOHP_eV": [-5.55, -5.28], "ICOBI": [0.986, 0.874]}}, {"atoms": "3 lifted Ga, bonded to 4 Cl of the added atoms", "rise_Å": 5.51, "Bader_charge_e": [0.69, 1.65], "change_of_Löwdin_charge_e": 0.49, "back_bonds_an_atom": {"before": 3.3, "kept": 0.0, "broken": 3.3}}], "broken_back_bonds_in_the_cell": 21}, "levels_eV": {"about": "The edges are the highest filled and lowest empty levels on the mesh, from the vacuum over the top face. The whole slab's are often states of its untreated back, so the upper half's take only levels with a third or more of their weight above about the starting slab's middle, and can jump by 1 eV or more as a level crosses that share. They are a thin slab's, which may be surface states, and aren't the bulk's ionisation energy or electron affinity.", "edges": {"r²SCAN+rVV10": {"before": {"whole_slab": [-5.17, -4.08], "upper_half": [-5.17, -4.08]}, "after": {"whole_slab": [-6.93, -5.78], "upper_half": [-7.12, -5.78]}}, "HSE06": {"before": {"whole_slab": [-5.33, -3.91], "upper_half": [-5.33, -3.91]}, "after": {"whole_slab": [-7.17, -5.62], "upper_half": [-7.37, -5.62]}}}, "rise_of_the_vacuum_level_over_the_held_atoms'_potential": {"r²SCAN+rVV10": 1.66, "RPBE": 1.69, "rev-vdW-DF2": 1.66, "HSE06": 1.75}}, "other_structures": {"others_that_r²SCAN+rVV10_relaxed_to_within_0.01_to_0.2_eV_a_cell": 4, "some_with_other_sites_or_bonds (which needn't be the next lowest)": [{"r²SCAN+rVV10_energy_above_this_one_eV_a_cell": 0.2, "added_atoms": "10 Cl bonded to 1 Ga; 4 Cl bonded to 1 As; 4 Cl bonded to 2 Ga, with at least one of those over 0.6 Å above it; 2 Cl bonded to 1 As, with at least one of those over 0.6 Å above it; 2 Cl bonded to 2 Ga; 1 Cl bonded to 1 As and 1 Ga; 1 Cl bonded to 1 Ga, with at least one of those over 0.6 Å above it. Broken bonds of the surface's own: 18. New ones: 5."}]}, "structure": {"about": "Relaxed in r²SCAN+rVV10, in Cartesian Å, and without its 36 deepest atoms.", "cell": [[11.98, 0.0, 0.0], [0.0, 11.295, 0.0], [0.0, 0.0, 28.0]], "added": ["Cl 11.16 0.52 16.27", "Cl 8.74 9.53 15.94", "Cl 2.47 6.92 15.88", "Cl 8.40 3.90 15.73", "Cl 1.19 3.48 15.72", "Cl 6.48 6.83 15.68", "Cl 11.03 6.40 15.41", "Cl 5.32 10.17 14.64", "Cl 11.28 9.43 13.37", "Cl 8.77 0.67 13.30", "Cl 10.51 3.80 13.30", "Cl 4.04 3.57 13.15", "Cl 4.24 7.24 13.07", "Cl 0.31 1.24 13.06", "Cl 7.61 8.46 12.76", "Cl 1.28 5.59 12.74", "Cl 7.31 4.28 12.40", "Cl 2.60 10.13 12.21", "Cl 9.77 6.21 10.95", "Cl 9.52 2.37 10.31", "Cl 1.27 7.67 10.28", "Cl 5.82 2.34 10.27", "Cl 7.22 10.66 10.00", "Cl 2.14 1.64 9.98"], "others": ["Ga 1.09 5.50 15.11", "Ga 6.94 8.82 15.02", "Ga 10.58 0.17 14.29", "As 9.08 5.16 14.14", "Ga 3.46 5.28 12.03", "Ga 0.54 10.64 11.79", "Ga 5.60 8.41 11.64", "As 5.03 10.62 10.66", "Ga 7.99 5.09 10.41", "As 6.15 6.71 10.02", "As 11.19 11.11 9.83", "As 3.87 5.97 9.69", "As 10.54 8.80 9.28", "As 0.04 4.47 8.56", "Ga 2.27 8.37 8.41", "As 4.37 9.69 8.41", "Ga 10.12 3.02 8.25", "Ga 1.84 2.91 8.18", "Ga 6.07 2.86 8.17", "As 8.03 4.26 8.11", "Ga 6.34 8.19 8.10", "As 3.99 4.16 8.08", "As 0.36 9.94 8.07", "As 8.69 9.03 7.64"]}, "run_times": ["r²SCAN+rVV10 relaxation of the starting surface in our DFT code, with other functionals' single points (60 atoms): 781 s on 16 vCPUs (AMD EPYC).", "r²SCAN+rVV10 relaxations of a gas in our DFT code, with other functionals' single points, 8 runs (1 to 4 atoms): 29 to 657 s each on 8 vCPUs (AMD EPYC).", "relaxations with the treatment undone, on the learned potential PET-MAD-S (1.6): 41 s on 16 vCPUs (AMD EPYC 9755).", "r²SCAN+rVV10 relaxations of the surfaces that products leave behind, in our DFT code, with other functionals' single points (59 atoms): 2,454 s on 16 vCPUs (AMD EPYC).", "HSE06 single points in our DFT code, from r²SCAN+rVV10's states (60 atoms): 89 s on one H200.", "basin hopping on the learned potentials PET-MAD-XS and PET-MAD-S (1.6), 4 runs (84 atoms): 1,649 to 4,393 s each on 16 vCPUs (AMD EPYC, Intel Xeon).", "random changes to structures, with no calculation, 2 runs: 4 s each on 4 vCPUs (AMD EPYC).", "relaxations with a learned potential, and not DFT, 8 runs (84 atoms): 1 to 30 s each on one shared H100.", "r²SCAN+rVV10 relaxations of a coverage's candidates in our DFT code, with other functionals' single points, 2 runs (84 atoms): 1,247 to 5,883 s each on 16 vCPUs (AMD EPYC).", "r²SCAN+rVV10 relaxations of the surfaces that products leave behind, in our DFT code, with other functionals' single points (80 atoms): 7,631 s on 32 vCPUs (AMD EPYC 9755).", "HSE06 single points in our DFT code, from r²SCAN+rVV10's states (84 atoms): 200 s on one H100."]}